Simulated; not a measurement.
{"material": "amorphous Si₈₆P₁₄ oxide", "nominal_atomic_percent": {"O": 67.43, "P": 4.56, "Si": 28.01}, "how_its_cells_were_made": "The learned potential PET-MAD-S 1.6 cooled 6 melts of about 99 atoms (starting temperature 4200 to 4500 K) at 92 to 99 K/ps, with its pressure corrected to DFT's, to 45% of their starting temperature, and then to 300 K in a few ps. VASP, in r²SCAN+rVV10 without spin, then relaxed each glass's atoms and volume at 0 K. Springs kept the hot anions from pairing. So fast a quench leaves more disorder than a real glass has, and the composition may really crystallise or unmix.", "cell": "Number 3 of 6. One cell's values scatter about the glass's.", "atoms_in_the_cell": {"O": 69, "P": 6, "Si": 27}, "structure": {"method": "A learned potential's quench, last relaxed in r²SCAN+rVV10 by our DFT code.", "cubic_cell_side_angstrom": 11.539, "positions_angstrom": {"O": [[4.54, 0.26, 4.45], [7.83, 4.23, 2.47], [11.07, 10.53, 4.34], [0.33, 11.52, 6.7], [0.28, 3.72, 10.18], [0.2, 7.7, 9.8], [4.84, 2.21, 9.32], [4.85, 9.63, 11.05], [2.93, 2.21, 5.22], [9.22, 8.22, 9.75], [2.88, 4.68, 3.93], [3.3, 0.03, 10.42], [4.12, 7.04, 3.68], [1.98, 7.57, 7.92], [9.95, 3.23, 3.58], [10.02, 5.78, 8.98], [9.63, 0.83, 7.71], [0.88, 3.22, 3.94], [8.37, 3.76, 6.82], [5.38, 4.96, 1.6], [4.76, 0.31, 1.92], [7.93, 9.65, 8.17], [8.09, 0.78, 9.77], [6.06, 7.4, 1.86], [8.45, 6.23, 4.47], [7.42, 5.07, 8.89], [11.41, 1.17, 3.16], [5.74, 2.62, 2.72], [10.0, 3.9, 0.92], [10.31, 9.02, 7.54], [10.79, 2.02, 5.49], [0.93, 5.1, 0.62], [4.19, 5.54, 5.95], [1.99, 11.33, 4.75], [10.4, 5.63, 2.46], [5.82, 3.5, 6.39], [3.6, 8.3, 1.41], [10.39, 10.73, 1.87], [0.19, 2.39, 7.9], [5.89, 9.99, 6.55], [5.05, 9.47, 3.24], [7.51, 1.73, 5.33], [10.25, 6.46, 11.5], [6.84, 11.32, 3.53], [1.96, 5.76, 9.79], [7.05, 2.89, 10.36], [5.9, 4.8, 4.14], [4.9, 6.96, 11.18], [3.66, 0.03, 6.79], [4.65, 2.39, 0.38], [9.51, 3.48, 8.86], [6.62, 6.12, 6.27], [7.84, 8.18, 5.96], [10.54, 1.38, 9.97], [4.43, 10.01, 8.72], [3.12, 2.38, 2.59], [1.02, 9.11, 5.93], [2.74, 3.5, 10.73], [5.87, 0.08, 9.99], [9.21, 0.51, 3.76], [9.85, 10.59, 9.49], [3.57, 8.94, 6.42], [7.15, 5.58, 11.42], [2.7, 8.21, 10.41], [8.95, 6.17, 6.98], [8.21, 10.74, 5.74], [2.13, 6.9, 5.35], [5.11, 4.54, 10.3], [6.86, 1.66, 7.86]], "P": [[9.44, 0.55, 9.26], [11.13, 2.42, 4.05], [8.04, 6.61, 5.82], [9.39, 9.29, 8.64], [10.46, 11.36, 3.17], [4.52, 10.84, 10.08]], "Si": [[4.72, 8.04, 2.57], [0.73, 10.58, 5.44], [7.45, 9.6, 6.59], [9.41, 4.31, 2.42], [1.54, 4.54, 10.74], [10.3, 6.97, 9.97], [5.9, 6.23, 0.71], [6.43, 1.61, 9.45], [11.04, 1.3, 6.96], [10.9, 2.86, 9.25], [4.53, 1.92, 1.87], [4.39, 10.14, 7.12], [2.56, 3.12, 3.91], [5.28, 11.06, 3.23], [1.72, 7.33, 9.48], [8.85, 4.85, 8.1], [6.74, 4.5, 10.23], [3.27, 0.61, 5.33], [5.67, 4.94, 5.72], [2.18, 8.1, 6.43], [10.88, 5.33, 0.9], [6.24, 4.16, 2.73], [7.19, 2.67, 6.66], [4.3, 3.13, 10.52], [3.33, 6.06, 4.68], [7.85, 0.33, 4.65], [3.98, 8.28, 11.37]]}}, "density": {"method": "The volume that VASP's r²SCAN+rVV10 gave after the learned potential's quench.", "known_error": "It was 4% from the measured density (root mean square) in 45 oxide glasses and dense films.", "g_per_cm3": 2.21}, "thermal_conductivity": {"method": "Calculated by the harmonic theory of Allen and Feldman, in r²SCAN+rVV10 without spin, by our plane-wave PAW DFT code. That relaxed the cell's atoms again at its volume, to 0.003 eV/Å, and found its force constants by perturbation theory, at 500 eV and Γ. They were interpolated to 4×4×4 wavevectors, with the long-ranged forces of the Born charges. A mode's diffusivity sums its couplings to the others by the heat flux, and we gave that sum's delta function a Gaussian's standard deviation of 1.5 meV, which is four spacings of the lower half of the modes. The modes have Bose–Einstein statistics, and the structure is frozen at every temperature. Anharmonicity, the long free paths of sound waves, any electrons' heat and a film's interfaces are left out.", "known_error": "It usually reads low, and it failed its check on films. For about 55 bulk oxide glasses at room temperature, it gave a median 0.8 of the measured value, and 0.65 to 1.1 for eight in ten. About a quarter of those were measured as diffusivities, which we multiplied by our own heat capacities. For 19 oxide and nitride films the median was 0.8 too, but that range was 0.5 to 1.6, and it predicted the changes between one laboratory's films no better than assuming none. In–Zn and In–Ga–Zn oxides read 0.45 to 0.75, and no oxide of Hf or Zr could be checked. Other temperatures are nearly unchecked, and the cold values can be much lower still, as Si₃N₄'s was at 100 K.", "at_300_k_w_per_m_k": 0.893, "along_x_y_and_z_at_300_k_w_per_m_k": [0.872, 1.03, 0.779], "by_temperature_w_per_m_k": {"100 K": 0.435, "150 K": 0.61, "200 K": 0.734, "250 K": 0.824, "300 K": 0.893, "400 K": 0.987, "500 K": 1.05, "600 K": 1.09}}, "dielectric_response": {"method": "Perturbation theory in r²SCAN+rVV10 by our DFT code, on a shifted 2×2×2 mesh, with the ions' part from the harmonic modes at Γ. One soft mode can dominate that part in a cell.", "known_error": "These weren't themselves checked against measurements. In 356 oxide cells both constants were a median 2% above those of a method in VASP, whose static constant erred by about 25% against measured oxides. That one was 1.6 to 1.8 times too high for five of nine films with much La or Zr, and only 0.4 to 0.6 of the four highest measured constants, those of Nb₂O₅, SrTa₂O₆, LaLuO₃ and a bismuth borate.", "electronic_dielectric_constant": 2.14, "static_dielectric_constant": 3.97, "mean_born_charges_e": {"O": -1.57, "P": 3.41, "Si": 3.25}}, "run_times": ["r²SCAN+rVV10 relaxation, perturbation theory with a field and Allen–Feldman sums in our DFT code (102 atoms): 475 s on 16 vCPUs (AMD EPYC)."]}